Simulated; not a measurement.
{"property": "core-level binding energies and their shifts (XPS)", "surface": "α-cristobalite SiO₂(101) with 4.9 single silanols per nm²", "species": "SiMe2(OMe)2 (dimethoxydimethylsilane), adsorbed whole. No atom of it is within bonding distance of the surface. It accepts 2 hydrogen bonds.", "structure_from": "r²SCAN+rVV10 in our DFT code relaxed it, after a search with a learned potential. It's the lowest structure found in which the adsorbate stays whole, and its reactions, which may lead lower, weren't searched for. In that functional it lies at -1.06 eV from the clean slab and the free adsorbate.", "series": ["Core levels after adsorption of the methoxysilanes on α-cristobalite SiO₂(101) with 4.9 single silanols per nm², changing the number of methoxy groups", "Core levels after adsorption of SiMe2(OMe)2 on the metals, nitrides and oxides that meet in selective deposition, changing the surface"], "slab": "The slab was cut from the bulk crystal, with two sheets of tetrahedra. Its lowest layers are held at the bulk's places, and their cut bonds are capped with H. Its top was annealed with the learned potential PET-MAD-S 1.6, and r²SCAN+rVV10 then chose among several forms. Here its cell has 66 O, 33 Si, 28 H and 4 C in all, on 1.63 nm², which makes 0.61 of the added species per nm².", "definition": "A binding energy is the energy that takes one electron out of that atom's core shell, with the other electrons relaxed and the nuclei held, as in the main line of an X-ray photoelectron spectrum (XPS). It counts from the clean face's vacuum level, with the substrate's own lines held where they are on the clean face, as spectra are aligned in practice. A measured spectrum counts from the sample's Fermi level, and so lies several eV lower, so it's the distances between the lines here, the substrate's included, that compare with one. A shift is this line less the other, so that a positive one is a higher binding energy. Its initial-state part is the change in the depth of the shell's Kohn–Sham level without a hole, and its final-state part is the rest, which is negative where the hole is better screened. Satellites, multiplets and vibrations are left out.", "method": "Plane-wave PAW DFT in VASP 6.6.1, in r²SCAN, HSE06 and PBEsol, all on that one structure, with a cutoff of 450 eV, real-space projectors, Gaussian smearing of 0.05 eV, the Γ point, and the Coulomb kernel cut off across the vacuum. The PAW files are O, Si_GW, H and C. Each energy is the difference of two self-consistent total energies, with and without the hole (ΔSCF). The hole is spherical and has no spin, and the rest of the core is frozen. The runs have no spin. The electron leaves the slab. Our own classical correction turns the thin slab, with a hole in every cell, into a thick solid with one hole. It treats the hole as a charge in a layered dielectric (after Komsa and Pasquarello, Phys. Rev. Lett. 110, 095505, 2013), whose permittivity is the slab's own answer to a field in r²SCAN. With a hole the bands' fillings are held, with few or no empty bands, so VASP's warnings of too few bands and of their order are expected. The energy is minimised until a step gains under 3 meV, or for at most 16 steps (twice, if those still gain over 30), in PBEsol from the ground state's orbitals, and then in each other functional from the last one's. That aims at the state which grows out of the ground state, though where the hole pulls an empty level down, electrons can drift into it. Charges are Bader's, from critic2, and count the hole's own. They're only a rough guide to a shift, since a hole makes its atom's basin swell, and the border between two atoms of one element moves easily. So a species' gain of Bader electrons overstates what the hole draws from the slab, most of all where its atom is bonded to the surface. A bond here is a distance within about 0.4 Å of the sum of two covalent radii.", "scale": "The calculation gives only differences, so each functional is made to match one measured line of each element, which no shift depends on: Si 2p3/2 at 107.1 eV in SiH4 gas (our estimate from the 107.3 eV that Ozaki et al., 2016 give for Si 2p, which we take for the doublet's centre); O 1s at 539.9 eV in H2O gas (as given by Ozaki et al., 2016); C 1s at 290.84 eV in CH4 gas (as given by Wang and Chong, 2025).", "known_errors": "Our lab check was on OH, water and small molecules on oxides, half of them on TiO₂. r²SCAN missed 14 measured shifts between two lines of one element in one sample by 0.30 eV on average, or 11% of their mean size (HSE06 by 0.31 eV and PBEsol by 0.29 eV), and by 1.1 at most, and had the right sign in 14 of the 14 of 0.2 eV or more. It missed 4 distances between lines of unlike elements by 0.34 eV on average, or 0.16% (HSE06 by 0.26 eV and PBEsol by 0.53 eV), and by 0.5 at most. That met our own marks. It had no case like this one, with such a species on this sort of substrate, so these values' errors may be larger. On the molecules by which we chose the PAW files, r²SCAN's shifts differed on average from those of all-electron PySCF, whose whole core relaxes, by 0.18 eV for Si (7%; 6 molecules; 0.11 eV in the final-state part alone), 0.03 eV for O (2%; 8 molecules; 0.05 eV in the final-state part alone) and 0.05 eV for C (1%; 10 molecules; 0.03 eV in the final-state part alone). In tests on a few insulators and semiconductors, a line moved by 0.03 eV on average and 0.16 at most with the holes twice as far apart, at the same coverage (21 holes, in PBEsol); by 0.03 eV on average and 0.10 at most with a thicker slab (9 holes, in PBEsol); by 0.01 eV on average and 0.08 at most with a finer k-mesh (15 holes, in PBEsol); by 0.03 eV on average and 0.13 at most with a cutoff of 600 eV and exact projectors (9 holes, in r²SCAN). Between our thin slabs of one compound, the distance of the substrate's own lines from each other varies by up to about 0.4 eV (0.7 in SrTiO₃). No shift of a surface species from a free molecule was checked against measurements, and such a one also has the error of the face's vacuum level. The lines are for this coverage, and include the field of the species in the other cells. In three PBEsol tests outside metals, a quarter of the coverage moved a line by 0.14 to 0.37 eV, or 14 to 27% of the species' change to the vacuum level. A line also depends on its structure: bonds 0.02 Å shorter moved one molecule's Hf 4f by 0.22 eV.", "substrate": {"about": "Its own lines are of a hole on one atom near the clean slab's middle, which is only 4 Å under its outermost atoms, moved by their initial-state shifts to the mean of that element's atoms there.", "binding_energy_eV": {"Si 2p3/2": {"r²SCAN": 108.64, "HSE06": 108.69, "PBEsol": 108.4}, "O 1s": {"r²SCAN": 537.97, "HSE06": 537.95, "PBEsol": 537.94}}, "electronic_permittivity_in_the_slab's_middle_in_r²SCAN": 2.2, "change_of_the_vacuum_level_from_the_clean_face's_in_r²SCAN_eV": -0.62}, "lines": [{"line": "Si 2p3/2", "atom": "Si1", "which_is": "Si in SiMe2(OMe)2 (which has no bond to the surface), bonded to 2 O and 2 C", "atoms_like_it_with_itself": 1, "bond_lengths_ang": {"O": [1.65, 1.66], "C": [1.84, 1.86]}, "height_over_the_clean_face's_outermost_heavy_atom_ang": 2.2, "binding_energy_eV": {"r²SCAN": 107.39, "HSE06": 107.42, "PBEsol": 107.29}, "shifts": [{"from": "the substrate's own line", "eV": {"r²SCAN": -1.25, "HSE06": -1.27, "PBEsol": -1.11}, "initial-state_part_in_r²SCAN_eV": -1.1, "final-state_part_in_r²SCAN_eV": -0.15}, {"from": "free SiMe2(OMe)2's Si bonded to 2 O and 2 C", "eV": {"r²SCAN": 0.57, "HSE06": 0.57, "PBEsol": 0.53}, "initial-state_part_in_r²SCAN_eV": 1.2, "final-state_part_in_r²SCAN_eV": -0.63}], "in_r²SCAN": {"bader_charge_without_and_with_the_hole_e": [2.99, 2.56], "species'_gain_of_bader_electrons_with_the_hole": 0.06, "correction_for_the_hole's_images_already_included_eV": 2.3}}, {"line": "O 1s", "atom": "O2", "which_is": "O in SiMe2(OMe)2 (which has no bond to the surface), bonded to C and Si", "atoms_like_it_with_itself": 2, "bond_lengths_ang": {"C": [1.43], "Si": [1.65]}, "hydrogen_bonds": ["accepted from O, 1.78 Å from the H"], "height_over_the_clean_face's_outermost_heavy_atom_ang": 1.4, "binding_energy_eV": {"r²SCAN": 538.17, "HSE06": 538.14, "PBEsol": 538.24}, "shifts": [{"from": "the substrate's own line", "eV": {"r²SCAN": 0.2, "HSE06": 0.18, "PBEsol": 0.3}, "initial-state_part_in_r²SCAN_eV": 0.23, "final-state_part_in_r²SCAN_eV": -0.03}, {"from": "free SiMe2(OMe)2's O bonded to C and Si", "eV": {"r²SCAN": 0.47, "HSE06": 0.46, "PBEsol": 0.44}, "initial-state_part_in_r²SCAN_eV": 1.29, "final-state_part_in_r²SCAN_eV": -0.82}], "in_r²SCAN": {"bader_charge_without_and_with_the_hole_e": [-1.39, -0.79], "species'_gain_of_bader_electrons_with_the_hole": 0.08, "range_of_the_like_atoms'_initial-state_shifts_from_this_one_eV": [0.0, 0.09], "correction_for_the_hole's_images_already_included_eV": 2.23}}, {"line": "C 1s", "atom": "C3", "which_is": "C in SiMe2(OMe)2 (which has no bond to the surface), bonded to 3 H and O", "atoms_like_it_with_itself": 2, "bond_lengths_ang": {"H": [1.09, 1.09, 1.09], "O": [1.43]}, "height_over_the_clean_face's_outermost_heavy_atom_ang": 1.1, "binding_energy_eV": {"r²SCAN": 292.1, "HSE06": 292.12, "PBEsol": 291.99}, "shifts": [{"from": "free SiMe2(OMe)2's C bonded to 3 H and O", "eV": {"r²SCAN": -0.06, "HSE06": -0.05, "PBEsol": -0.11}, "initial-state_part_in_r²SCAN_eV": 0.75, "final-state_part_in_r²SCAN_eV": -0.81}], "in_r²SCAN": {"bader_charge_without_and_with_the_hole_e": [0.43, -0.59], "species'_gain_of_bader_electrons_with_the_hole": 0.06, "range_of_the_like_atoms'_initial-state_shifts_from_this_one_eV": [0.0, 0.12], "correction_for_the_hole's_images_already_included_eV": 2.2}}, {"line": "C 1s", "atom": "C4", "which_is": "C in SiMe2(OMe)2 (which has no bond to the surface), bonded to 3 H and Si", "atoms_like_it_with_itself": 2, "bond_lengths_ang": {"H": [1.09, 1.09, 1.09], "Si": [1.84]}, "height_over_the_clean_face's_outermost_heavy_atom_ang": 2.6, "binding_energy_eV": {"r²SCAN": 290.07, "HSE06": 290.1, "PBEsol": 290.11}, "shifts": [{"from": "free SiMe2(OMe)2's C bonded to 3 H and Si", "eV": {"r²SCAN": 0.15, "HSE06": 0.15, "PBEsol": 0.13}, "initial-state_part_in_r²SCAN_eV": 0.74, "final-state_part_in_r²SCAN_eV": -0.59}], "in_r²SCAN": {"bader_charge_without_and_with_the_hole_e": [-0.71, -1.41], "species'_gain_of_bader_electrons_with_the_hole": 0.05, "range_of_the_like_atoms'_initial-state_shifts_from_this_one_eV": [0.0, 0.29], "correction_for_the_hole's_images_already_included_eV": 2.33}}], "agreement_of_the_functionals": {"shifts_whose_sign_they_agree_on": 5, "shifts_whose_sign_they_disagree_on": 0, "other_shifts_within_0.1_eV_of_zero_in_one_or_more": 1, "their_mean_span": "0.07 eV, or 16% of the shifts' mean size"}, "clean_face's_top_atoms'_binding_energies_in_r²SCAN_eV": ["O bonded to H and Si, 0.3 Å deep: 538.52", "Si bonded to 4 O, 1.4 Å deep: 108.74", "O bonded to 2 Si, 1.3 Å deep: 538.13", "Si bonded to 4 O, 1.8 Å deep: 108.64", "O bonded to 2 Si, 1.9 Å deep: 538.04", "Si bonded to 4 O, 2.3 Å deep: 108.73", "O bonded to 2 Si, 2.9 Å deep: 537.98", "Si bonded to 4 O, 2.9 Å deep: 108.63"], "structure": {"about": "In Å, with z along the outward normal. The atoms with lines are numbered, and the rest of the species and the slab's nearest atoms follow.", "cell_ang": [[12.857, 0.0, 0.0], [-2.052, 12.692, 0.0], [0.0, 0.0, 23.0]], "atoms": ["Si1 0.00 0.00 0.00", "O2 -1.26 0.68 -0.82", "C3 -2.54 0.07 -1.06", "C4 1.11 1.41 0.40", "C -0.64 -0.96 1.45", "H 0.18 -1.38 2.04", "H -1.22 -0.31 2.11", "H -1.29 -1.79 1.15", "H 0.64 2.08 1.13", "H 1.33 2.01 -0.49", "H 2.06 1.07 0.82", "C 0.72 -2.45 -1.00", "O 0.88 -1.03 -0.97", "H 1.25 -2.83 -1.88", "H -0.33 -2.73 -1.10", "H 1.15 -2.90 -0.11", "H -2.84 0.27 -2.08", "H -3.28 0.50 -0.38", "H -2.50 -1.01 -0.90", "H 2.24 -0.52 -1.88", "H -0.94 2.16 -1.76", "H 3.09 2.04 -2.09", "O 2.92 2.99 -2.10", "O -2.66 -3.38 -2.14", "O 2.96 -0.28 -2.52", "O -0.75 2.79 -2.49", "O -2.33 1.68 -4.37", "O -1.12 -1.66 -3.50", "O -4.81 1.59 -3.48", "O 1.37 -1.48 -4.33", "O 2.59 -4.77 -3.46", "O -3.71 -1.79 -3.92", "H -2.51 -4.34 -2.12", "Si -2.39 -2.66 -3.58", "Si 2.88 -1.03 -3.95", "O 0.02 -4.94 -3.93", "O 3.73 -2.41 -3.98", "Si -0.82 2.09 -3.95", "Si -3.79 2.35 -4.48", "O -6.14 -0.07 -2.04", "Si 1.35 -5.79 -3.56", "O 0.01 0.71 -4.00", "Si -0.11 -0.84 -4.46"]}, "run_times": ["the ground state of a slab in VASP, in PBEsol and then r²SCAN and then HSE06, with its answer to a field (131 atoms): 1,017 s on 16 vCPUs (Intel Xeon).", "a core hole of a slab in VASP, in PBEsol and then r²SCAN and then HSE06, 4 runs (131 atoms): 588 to 695 s each on 16 vCPUs (AMD EPYC, Intel Xeon)."]}